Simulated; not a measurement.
{"fragment": "NbCl5", "formula": "NbCl5", "face": "NbSi₂(10-12)", "about": "Part of a network of reactions for the thermal atomic layer deposition of NbSi2 on itself. The slab was cut from the crystal at rev-vdW-DF2's lattice (a = 4.810, c = 6.607 Å), and is 7.6 Å thick, with its lowest 52% of atoms held and Si outermost. In rev-vdW-DF2 it had the lowest surface energy, by only 1 to 3%, of 24 endings of 6 low-index faces that aren't polar, each in its smallest cell, at chemical potentials midway between those of the film's equilibria with its two neighbouring solids. In rev-vdW-DF2's tests of this slab with Cl, CO and an adatom, a finer k-mesh than the energies' moved an energy of adsorption by up to 0.006 eV (0.5%), a wider cell (where the site was the same) by 0.01 eV (1.0%), and more held layers by 0.03 eV (2.5%), where the percentages are of those energies' mean size.", "method": "Plane-wave PAW DFT. rev-vdW-DF2 made the structures and vibrations, from starts that learned potentials proposed, and r²SCAN+rVV10, optB88-vdW and RPBE are single points on those structures. optB88-vdW is close kin to rev-vdW-DF2, so their agreement shows little, and RPBE has no dispersion, so it binds large fragments too weakly. A star marks what is adsorbed. Each fragment is alone in its cell on a clean face, where a film that grows is crowded and rough. Energies are electronic, with no zero-point energy unless they say so. The slab is Nb27Si60, with its lowest 45 atoms held, in a cell of 1.53 nm² by 25 Å, with a dipole correction. Its k-mesh is 2×2 shifted for structures and 3×3 shifted for energies, which are extrapolated from a Gaussian smearing of 0.2 eV. Each energy had a search for lower electronic states. rev-vdW-DF2's also tested for a magnet, and the other methods have spin only where it found one. Free molecules and solids were relaxed in rev-vdW-DF2 too, in cells and meshes of their own, and each method has one cutoff for them and the slab. Atoms count as bonded within 1.22 times the sum of their covalent radii plus 0.1 Å, and hollows of different stacking aren't told apart. Wavenumbers are with the slab held still, so by the reduced mass the stretch of a bond to one of its atoms is too low, by up to about half where that atom is much the lighter.", "search": "The learned potential PET-MAD relaxed 112 starts, which were made by bringing the free molecule down onto the face, and as that could put its centre on the slab, 72 more that were docked. It then tried 96 changes to the lowest. Another learned potential relaxed 144 more starts. DFT relaxed 5 of the proposed structures.", "known_errors": ["Against 9 binding energies of H, O and small molecules on Ru, Rh and Ir, derived from measurements, the mean absolute error was 0.33 eV (29% of the mean size) in rev-vdW-DF2, 0.49 (43%) in r²SCAN+rVV10, 0.33 (29%) in optB88-vdW and 0.29 (25%) in RPBE. In rev-vdW-DF2, all of them were too strong. RPBE's error is mostly that of NH₃ and two alkanes, which it binds too weakly or not at all. In rev-vdW-DF2, 7 differences between them of over 0.2 eV (0.61 on average) were 25% off, and 100% had the right sign. So rev-vdW-DF2 missed our pass mark (0.2 eV and 25%, with differences under 50% off and 85% right in sign). Trends between faces are barely tested. No measured case had a halogen, a precursor or a large ligand, or was on Mo or a compound.", "In all 26 whole reactions that were checked against tabulated enthalpies (of metal halides, carbonyls and RuO₄), all four methods put the way from the gaseous precursor to the film too far uphill, by a mean 1.6 to 1.9 eV a molecule (47% to 57% of the mean size). Their spread doesn't show this error, and how it's shared among the steps is unknown.", "A random 75 early fragments were searched again, about three times as hard and from another seed. In rev-vdW-DF2 that found a state over 0.1 eV lower (3% of a mean formation energy) in 6 of them, by at most 0.8 eV. The larger ones among them had had about 50 to 65 starts on PET-MAD, where later ones have 112."], "first_starts_that_became_something_else_on_PET-MAD": {"NbCl4* + Cl*": 13, "NbCl3* + 2 Cl*": 1}, "adsorption_energy_eV": {"reaction": "NbCl5(g) → NbCl5*", "rev-vdW-DF2": -2.58, "r²SCAN+rVV10": -2.65, "optB88-vdW": -2.44, "RPBE": -0.85, "range": "1.80 eV, 85% of their mean size (0.21 eV without RPBE)", "signs": "agree"}, "formation_energy_eV": {"reaction": "Nb(solid) + 5 HCl(g) → NbCl5* + 2.5 H2(g)", "rev-vdW-DF2": -6.11, "r²SCAN+rVV10": -6.39, "optB88-vdW": -6.31, "RPBE": -4.14, "range": "2.25 eV, 39% of their mean size (0.28 eV without RPBE)", "signs": "agree"}, "desorption": {"about": "Whole, by detailed balance with an ideal gas, assuming that every collision sticks with no barrier, on 15 sites a nm². It may react sooner. The adsorbate's atoms vibrate harmonically on a rigid slab, with imaginary modes and those under 50 cm⁻¹ raised to that, which understates the entropy of what is loosely bound.", "°C": [200, 300, 400], "rev-vdW-DF2_zero_point_change_on_adsorbing_eV": 0.03, "free_energy_of_adsorption_at_10_Pa_eV": {"rev-vdW-DF2": [-1.12, -0.83, -0.54], "r²SCAN+rVV10": [-1.19, -0.9, -0.62], "optB88-vdW": [-0.98, -0.69, -0.41], "RPBE": [0.61, 0.9, 1.18]}, "log10_rate_constant_per_s": {"rev-vdW-DF2": [-8.2, -3.6, -0.4], "r²SCAN+rVV10": [-9.0, -4.3, -1.0], "optB88-vdW": [-6.8, -2.4, 0.6], "RPBE": [10.1, 11.5, 12.5], "range": [19.1, 15.8, 13.5], "range_without_RPBE": [2.2, 1.9, 1.6]}}, "in_rev-vdW-DF2": {"bonded": "Nb to 2 Nb and 5 Si; Cl to 1 Si (×2); Cl to 1 Nb (×2)", "bonds_to_the_slab_Å": {"Nb1–Si(s)": [2.56, 2.84, 3.19, 3.27, 3.29], "Nb1–Nb(s)": [3.34, 3.35], "Cl2–Si(s)": [2.18], "Cl4–Nb(s)": [2.5], "Cl5–Nb(s)": [2.52], "Cl6–Si(s)": [2.19]}, "own_bonds_Å": {"Nb1–Cl2": 2.77, "Nb1–Cl3": 2.39, "Nb1–Cl4": 2.54, "Nb1–Cl5": 2.56, "Nb1–Cl6": 2.74}, "bader_charge_e": -1.52, "bader_charges_e": {"Nb1": 1.5, "Cl2": -0.68, "Cl3": -0.53, "Cl4": -0.56, "Cl5": -0.57, "Cl6": -0.68}, "work_function_eV": {"clean": 4.98, "with_it": 5.57}, "d_band_centre_of_the_bonded_atoms_when_clean_eV": 0.64, "largest_move_of_a_slab_atom_Å": 0.51, "wavenumbers_cm-1": "68 70 93 101 122 130 132 144 159 168 176 220 239 259 268 279 282 326", "poses_and_their_eV_above_it_on_the_structures_mesh": [["Nb to 2 Nb and 5 Si; Cl to 1 Si (×2); Cl to 1 Nb (×2)", 0.0], ["Nb to 2 Nb and 5 Si; Cl to 1 Nb (×2); Cl to 1 Si (×2)", 0.0], ["Nb to 2 Nb and 3 Si; Cl to 1 Nb (×2); Cl to 1 Si (×2)", 0.23], ["Nb to 3 Nb and 3 Si; Cl to 1 Nb (×3); Cl to 1 Si", 0.54]], "structure_Å": "Nb1 0.00 0.00 1.38; Cl2 0.08 -2.69 2.06; Cl3 -0.06 0.05 3.77; Cl4 -2.39 -0.75 1.82; Cl5 0.46 2.48 1.80; Cl6 2.65 0.20 2.07; Si(s) 0.03 -0.07 -1.45; Nb(s) 0.84 2.50 -0.69; Nb(s) -2.40 -1.08 -0.67; Si(s) 1.85 -1.61 -0.65; Si(s) 2.82 0.96 0.03; Si(s) -0.65 -2.93 0.02; Si(s) -1.64 1.40 0.01"}, "run_times": ["a search for a fragment's poses with the learned potential PET-MAD (93 atoms): 1,149 s on 16 vCPUs (AMD EPYC).", "relaxations with a learned potential, and not DFT (93 atoms): 15 s on one shared H100.", "rev-vdW-DF2 relaxation of a slab, 6 runs (87 to 93 atoms): 33 to 288 s each on 16 vCPUs (AMD EPYC).", "rev-vdW-DF2 single point on a slab, with a search for lower electronic states, 3 runs (87 to 93 atoms): 16 to 358 s each on 16 vCPUs (AMD EPYC).", "r²SCAN+rVV10 single point on a slab, with a search for lower electronic states, 2 runs (87 to 93 atoms): 89 to 224 s each on 16 vCPUs (AMD EPYC).", "optB88-vdW single point on a slab, with a search for lower electronic states, 2 runs (87 to 93 atoms): 48 to 77 s each on 16 vCPUs (AMD EPYC).", "RPBE single point on a slab, with a search for lower electronic states, 2 runs (87 to 93 atoms): 24 to 54 s each on 16 vCPUs (AMD EPYC).", "rev-vdW-DF2 force constants of an adsorbate by finite differences in the DFT code (93 atoms): 582 s on 16 vCPUs (AMD EPYC)."]}